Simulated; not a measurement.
{"what": "the Al 2p and O 1s XPS lines at a defect", "defect": "a vacancy of O", "place": "5.3 Å into the amorphous Al₂O₃ from interface 2, the C face, (000-1), of 4H-SiC under Al₂O₃", "stack": "Al₂O₃ on 4H-SiC(0001)", "series": ["XPS lines: the O vacancy in a stack of Al₂O₃ on 4H-SiC(0001), by its depth at interface 2, the C face, (000-1), of 4H-SiC under Al₂O₃"], "model": "The clean cell has 285 atoms and is 11.1 × 11.1 Å in the plane. It repeats 12 Å of 4H-SiC and 12 Å of amorphous Al₂O₃, with no vacuum. The cell is a periodic stack of 12 Å of 4H-SiC(0001), at its own r²SCAN lattice in the plane, and 12 Å of amorphous Al₂O₃, of about 3.1 g/cm³. The channel's two faces have 13 Si–O, 7 C–Al, 6 C–O, 2 C–H and 2 Si–H bonds. The film has just enough oxygen to close every shell. The learned potentials NEP89 and PET-MAD melted the film and cooled it over about 90 ps, with restraints that kept the faces' chosen bonds, the layers and a small dipole, and kept it from crystallising. It was chosen from several such quenches for a clean gap and a weak field in the channel, in r²SCAN. r²SCAN made and undid 12 defects in it, to let it settle, and relaxed its atoms and its period. A real interface has many local structures, and this is only one model. The disorder of so small a cell leaves a built-in field of about 0.9 V/nm in the film, in HSE06, which shifts its levels with depth.", "method": "XPS binding energies by ΔSCF in VASP 6.6.1, with plane waves to 420 eV and PAW potentials, in the screened hybrid HSE06, the meta-GGA r²SCAN and the GGA PBEsol, each self-consistent. A binding energy is the total energy with one core electron taken from one atom, less the ground state's, with the atoms held. The valence electrons relax about the hole. The hole is spherical and has no spin, and the other core electrons are frozen, so there are no multiplets, spin–orbit splittings, satellites or widths. The structures were relaxed beforehand in our DFT code's HSE06. The runs have the one k-point (¼, ¼, ¼). The electron leaves the cell, and the hole's periodic images are removed by this study's own solution of Komsa and Pasquarello's model, with the layers' calculated optical permittivities. That leaves a lone hole at its nearest interface, with the thick layer on each side going on for ever, and with any layer of under 8.5 Å between them as it is. No layer has free carriers. The defect has the lowest form that a search found near its site, from starts that were built by rule or proposed by learned potentials. It's named as it was built, and its bonds show what it became. Only a few of the added and near atoms have a hole. Most near ones were picked for a bond to an added atom or for the largest change of their potential in our DFT code, so they aren't typical. Each charge has the spin that a search for lower electronic states found in our DFT code, and keeps it with the hole. Of the charges that stayed at the defect, those given are up to three that HSE06 has lowest as the Fermi level crosses the gap of 4H-SiC, with the one at its top, and the neutral one of a bare O vacancy. None under −4 was tried, and those over +4 only for some impurities and added protons. The defect's own images are removed by that model too, with static permittivities, and its cell is lined up with the clean stack at the far atoms. The PAW files are Al_GW, C, H, O and Si_GW. VASP's warning from BRMIX comes once, as a charged cell's run starts from neutral atoms' densities, and is harmless there. Where mixing didn't settle, a run went on by direct minimisation, and any error from FEXCP is that first try's.", "known_errors": "Against measurements, this study's HSE06 values (r²SCAN's at metals) were off on average by 0.32 eV (28.4%) in 55 shifts of atoms at interfaces or defects (with the right sign in 50 of the 51 of 0.3 eV or more), 0.33 eV (12.1%) in 16 shifts between layers (with the right sign in 16 of the 16 of 0.3 eV or more) and 0.42 eV (42% of a typical shift of 1 eV) in 38 lines counted from another element's or from a metal's Fermi level. Our marks are 25% with nine right signs in ten for each of the first two groups, and 0.5 eV for the third. By those, the first misses. Without GeO₂'s values, whose miss led us to change Ge's PAW file, the first group was 0.29 eV (26.6%) off, and the first misses. 49 more measured values have no calculated one. A measured peak's assignment to a bonding is itself often inferred, and some were measured on another shell, as Ga's and Ge's 3d. Of the shifts in the first two groups, O's 12 were 0.50 eV (32.1%) off. As a test of the frozen core, HSE06's shifts between gas molecules were set against all-electron ΔSCF in PySCF: Al 2p was, on average over 2 shifts, 0.15 eV (12%) off; O 1s was, on average over 15 shifts, 0.02 eV (1%) off. In r²SCAN, a cell of twice the area moved six shifts in three clean stacks by up to 0.04 eV (4% of a shift of 1 eV), and a 4 × 4 mesh of k-points by up to 0.01. A shift between two layers includes this model's interface dipole. Its error can only be judged from the band offsets, which have the functional's own error too. In our DFT code's HSE06 its barrier for holes from 4H-SiC into amorphous Al₂O₃, at its (0001) face, is 0.25 eV (14%) under one laboratory's measurement. Over this study's defects the size checks average 0.02, 0.03 and 0.07 eV at charges 0, ±1 and ±2 (about 9, 3 and 6% of the initial-state changes), though far-reaching forms have none. At ±3 and ±4, where few have one, the correction for the defect's images averages 0.4 eV (25%). No higher charge has one, so those are the least sure. ", "notes": ["With the defect in charge +2, 7 bonds beyond the defect's own atoms have formed or broken, so the changes include a rearrangement of the stack."], "conventions": "A shift is positive where the binding energy is higher, and counts from a layer's mean line in the clean stack: Al 2p and O 1s from that of the amorphous Al₂O₃. A mean line is that of the layer's regular inner atoms, with their mean initial state and the mean screening of up to three of them. A shift's initial-state part is that of the core's Kohn–Sham level in the ground state, and its final-state part is the rest, which comes from how the hole is screened. Each binding energy is calculated as a difference from the same line in a gas, and put on an absolute scale by the measured Al 2p at 79.33 eV in Al(C₅H₇O₂)₃ (as given in Schaaf, Lawrence Berkeley Laboratory preprint LBL-4176, 1975, on an old scale that is probably about 0.2 eV low) and O 1s at 539.9 eV in H₂O (as given in Huang, J. Chem. Theory Comput., 20, 7990, 2024). A shift uses no measured value. The valence edge of 4H-SiC is its bulk's, at the layer's middle in the clean stack, in each functional's own bands, and a crystal's includes spin–orbit coupling. Its distance from this cell's last filled level is our DFT code's, with r²SCAN's for PBEsol. A measurement from the Fermi level is higher by that level's height over the edge. An IAO charge is an atom's charge in our DFT code's intrinsic atomic orbitals, in HSE06, without the hole. Atoms keep their numbers in the clean stack. A depth counts from the plane that divides two layers, which an interface's own atoms can lie on either side of. Interface 1 is the Si face, (0001), of 4H-SiC under Al₂O₃. Interface 2 is the C face, (000-1), of 4H-SiC under Al₂O₃. Added atoms follow the last. A change is an atom's binding energy with the defect, less its own in the clean stack. Places in Å count from the defect's centre, with z across the layers. A size check is what a cell of twice the area, relaxed again, would add to a line's initial-state part, going by the potential at that atom in our DFT code's HSE06. The values don't include it.", "mean_lines_of_the_clean_stack": [{"line": "Al 2p", "layer": "amorphous Al₂O₃", "inner_atoms": 27, "of_which_a_hole_counts_in_the_mean": 3, "shift_eV": "the zero", "Al 2p binding energy from the valence edge of 4H-SiC, eV": {"HSE06": 74.03, "r²SCAN": 74.46, "PBEsol": 74.61}, "standard_deviation_of_their_initial_state_shifts_in_PBEsol_eV": 0.41, "slope_of_the_layer's_initial_state_shifts_along_z_in_PBEsol_eV_per_nm": 0.51, "part of the line that is screening by the other layers, in the continuum model, eV": -0.1}, {"line": "O 1s", "layer": "amorphous Al₂O₃", "inner_atoms": 37, "of_which_a_hole_counts_in_the_mean": 3, "shift_eV": "the zero", "O 1s binding energy from the valence edge of 4H-SiC, eV": {"HSE06": 530.47, "r²SCAN": 530.97, "PBEsol": 531.19}, "standard_deviation_of_their_initial_state_shifts_in_PBEsol_eV": 0.49, "slope_of_the_layer's_initial_state_shifts_along_z_in_PBEsol_eV_per_nm": 0.51, "part of the line that is screening by the other layers, in the continuum model, eV": -0.11}], "the_same_atoms_in_the_clean_stack": [{"atom": "Al234", "place": "5.1 Å into the amorphous Al₂O₃ from interface 2", "bonds_angstrom": {"O271": 1.765, "O250": 1.767, "O241": 1.814, "O247": 1.85}, "iao_charge": 1.37, "Al 2p shift, eV": {"HSE06": 0.73, "r²SCAN": 0.71, "PBEsol": 0.69}, "parts_of_PBEsol's_shift_eV": {"initial_state": 0.64, "final_state": 0.05}}, {"atom": "O191", "place": "2.6 Å into the amorphous Al₂O₃ from interface 1", "bonds_angstrom": {"Al273": 1.773, "Al264": 1.803, "Al217": 1.854}, "bond_angles_degrees": [103, 104, 147], "iao_charge": -0.92, "O 1s shift, eV": {"HSE06": -1.34, "r²SCAN": -1.33, "PBEsol": -1.26}, "parts_of_PBEsol's_shift_eV": {"initial_state": -1.16, "final_state": -0.1}}, {"atom": "O252", "place": "5.0 Å into the amorphous Al₂O₃ from interface 2", "bonds_angstrom": {"Al255": 1.814, "Al183": 1.824, "Al209": 2.068, "Al233": 2.088}, "iao_charge": -0.87, "O 1s shift, eV": {"HSE06": -0.33, "r²SCAN": -0.33, "PBEsol": -0.28}, "parts_of_PBEsol's_shift_eV": {"initial_state": -0.12, "final_state": -0.16}}, {"atom": "O182", "place": "4.8 Å into the amorphous Al₂O₃ from interface 1", "bonds_angstrom": {"Al210": 1.827, "Al209": 1.835, "Al273": 1.858, "Al233": 2.06}, "iao_charge": -0.86, "O 1s shift, eV": {"HSE06": 0.13, "r²SCAN": 0.14, "PBEsol": 0.16}, "parts_of_PBEsol's_shift_eV": {"initial_state": 0.18, "final_state": -0.02}}], "with_the_defect": [{"charge": "+2", "net_spin_moment_mu_B": 0, "Fermi levels at which our DFT code's HSE06 has it lowest of the charges that stayed at the defect, in eV over the valence edge of 4H-SiC where that layer comes nearest, in a gap of 3.13 eV": [0.0, 2.19], "place": "5.3 Å into the amorphous Al₂O₃ from interface 2", "new_bonds_angstrom": {"O191–Al210": 1.84, "Al222–O282": 2.13, "Al231–O239": 2.2, "Al234–O235": 2.02, "Al234–O283": 1.94}, "broken_bonds_angstrom": {"O182–Al233": 2.43, "Al188–O283": 2.89, "Al207–O282": 2.94, "O227–Al255": 2.47, "O239–Al255": 2.83}, "atoms_with_a_hole": [{"atom": "Al234", "which": "2.9 Å from the defect's centre", "place": "4.3 Å into the amorphous Al₂O₃ from interface 2", "bonds_angstrom": {"O241": 1.857, "O247": 1.87, "O271": 1.905, "O283": 1.943, "O235": 2.02}, "iao_charge": 1.33, "Al 2p shift, eV": {"HSE06": 2.01, "r²SCAN": 1.96, "PBEsol": 1.78}, "parts_of_PBEsol's_shift_eV": {"initial_state": 1.96, "final_state": -0.18}, "change_eV": {"HSE06": 1.28, "r²SCAN": 1.25, "PBEsol": 1.09}, "parts_of_PBEsol's_change_eV": {"initial_state": 1.32, "final_state": -0.23}, "size_check_eV": 0.07}, {"atom": "O191", "which": "4.3 Å from the defect's centre", "place": "3.1 Å into the amorphous Al₂O₃ from interface 1", "bonds_angstrom": {"Al210": 1.842, "Al264": 1.885, "Al273": 1.989, "Al217": 2.2}, "iao_charge": -0.86, "O 1s shift, eV": {"HSE06": 0.27, "r²SCAN": 0.28, "PBEsol": 0.26}, "parts_of_PBEsol's_shift_eV": {"initial_state": 0.6, "final_state": -0.34}, "change_eV": {"HSE06": 1.6, "r²SCAN": 1.6, "PBEsol": 1.52}, "parts_of_PBEsol's_change_eV": {"initial_state": 1.76, "final_state": -0.24}, "size_check_eV": -0.12}, {"atom": "O252", "which": "3.4 Å from the defect's centre", "place": "5.1 Å into the amorphous Al₂O₃ from interface 2", "bonds_angstrom": {"Al255": 1.783, "Al183": 1.829, "Al233": 2.032, "Al209": 2.135}, "iao_charge": -0.87, "O 1s shift, eV": {"HSE06": 0.67, "r²SCAN": 0.65, "PBEsol": 0.62}, "parts_of_PBEsol's_shift_eV": {"initial_state": 0.79, "final_state": -0.17}, "change_eV": {"HSE06": 1.0, "r²SCAN": 0.98, "PBEsol": 0.9}, "parts_of_PBEsol's_change_eV": {"initial_state": 0.91, "final_state": -0.01}, "size_check_eV": 0.09}, {"atom": "O182", "which": "2.2 Å from the defect's centre", "place": "5.0 Å into the amorphous Al₂O₃ from interface 1", "bonds_angstrom": {"Al209": 1.737, "Al210": 1.784, "Al273": 1.916}, "bond_angles_degrees": [96, 116, 147], "iao_charge": -0.89, "O 1s shift, eV": {"HSE06": 0.98, "r²SCAN": 0.99, "PBEsol": 0.93}, "parts_of_PBEsol's_shift_eV": {"initial_state": 0.99, "final_state": -0.06}, "change_eV": {"HSE06": 0.86, "r²SCAN": 0.86, "PBEsol": 0.77}, "parts_of_PBEsol's_change_eV": {"initial_state": 0.82, "final_state": -0.05}, "size_check_eV": 0.12}], "near_atoms_angstrom": {"Al209": [0.56, -1.84, -0.58], "O182": [-0.72, -1.27, -1.6], "O212": [1.09, -1.93, 1.06], "O174": [-0.42, 0.26, 2.54], "Al277": [-0.85, 1.8, 1.7], "O241": [0.54, 2.45, 0.79], "O242": [2.06, -1.12, -1.31], "Al234": [2.19, 1.62, 0.94], "O184": [-2.31, 1.54, 0.84], "Al210": [-2.31, -0.46, -1.72], "O271": [2.37, 1.74, -0.95], "O232": [-2.12, 1.3, -1.84], "O247": [2.99, -0.04, 1.29], "O252": [-0.83, -3.27, 0.19], "O239": [-3.25, -0.88, -0.3], "Al253": [2.83, 0.33, -1.96], "O226": [0.07, 0.51, -3.59], "O191": [-2.3, -0.95, -3.49]}, "PBEsol's initial-state changes of the near atoms' lines, with no hole, eV": {"Al209 2p": 0.81, "O182 1s": 0.82, "O212 1s": 0.88, "O174 1s": 0.71, "Al277 2p": 0.45, "O241 1s": 0.55, "O242 1s": 0.65, "Al234 2p": 1.32, "O184 1s": 0.35, "Al210 2p": 0.51, "O271 1s": 0.53, "O232 1s": 0.45, "O247 1s": 0.25, "O252 1s": 0.91, "O239 1s": 0.34, "Al253 2p": 0.51, "O226 1s": 0.5}}, {"charge": "0", "net_spin_moment_mu_B": 0, "Fermi levels at which our DFT code's HSE06 has it lowest of the charges that stayed at the defect, in eV over the valence edge of 4H-SiC where that layer comes nearest, in a gap of 3.13 eV": [2.2, 3.13], "place": "5.3 Å into the amorphous Al₂O₃ from interface 2", "new_bonds_angstrom": {"O191–Al210": 1.86, "Al209–Al234": 2.48, "O223–Al273": 1.98, "Al231–O239": 2.08}, "broken_bonds_angstrom": {"O204–Al209": 2.54, "Al209–O252": 2.73, "O239–Al255": 2.85}, "atoms_with_a_hole": [{"atom": "Al234", "which": "1.9 Å from the defect's centre", "place": "5.0 Å into the amorphous Al₂O₃ from interface 2", "bonds_angstrom": {"O271": 1.807, "O241": 1.817, "O247": 1.91, "Al209": 2.478}, "iao_charge": 0.93, "Al 2p shift, eV": {"HSE06": -0.81, "r²SCAN": -0.86, "PBEsol": -0.7}, "parts_of_PBEsol's_shift_eV": {"initial_state": -0.2, "final_state": -0.5}, "change_eV": {"HSE06": -1.53, "r²SCAN": -1.57, "PBEsol": -1.39}, "parts_of_PBEsol's_change_eV": {"initial_state": -0.84, "final_state": -0.55}, "size_check_eV": 0.07}, {"atom": "O191", "which": "4.3 Å from the defect's centre", "place": "3.1 Å into the amorphous Al₂O₃ from interface 1", "bonds_angstrom": {"Al210": 1.86, "Al264": 1.874, "Al273": 2.033, "Al217": 2.176}, "iao_charge": -0.86, "O 1s shift, eV": {"HSE06": -0.38, "r²SCAN": -0.36, "PBEsol": -0.34}, "parts_of_PBEsol's_shift_eV": {"initial_state": 0.05, "final_state": -0.39}, "change_eV": {"HSE06": 0.96, "r²SCAN": 0.96, "PBEsol": 0.92}, "parts_of_PBEsol's_change_eV": {"initial_state": 1.2, "final_state": -0.28}, "size_check_eV": 0.01}, {"atom": "O252", "which": "3.4 Å from the defect's centre", "place": "5.0 Å into the amorphous Al₂O₃ from interface 2", "bonds_angstrom": {"Al255": 1.746, "Al183": 1.773, "Al233": 1.938}, "bond_angles_degrees": [97, 127, 129], "iao_charge": -0.9, "O 1s shift, eV": {"HSE06": -0.79, "r²SCAN": -0.79, "PBEsol": -0.73}, "parts_of_PBEsol's_shift_eV": {"initial_state": -0.67, "final_state": -0.06}, "change_eV": {"HSE06": -0.46, "r²SCAN": -0.46, "PBEsol": -0.45}, "parts_of_PBEsol's_change_eV": {"initial_state": -0.55, "final_state": 0.1}, "size_check_eV": 0.08}, {"atom": "O182", "which": "2.3 Å from the defect's centre", "place": "5.0 Å into the amorphous Al₂O₃ from interface 1", "bonds_angstrom": {"Al209": 1.806, "Al210": 1.813, "Al273": 1.907, "Al233": 2.135}, "iao_charge": -0.86, "O 1s shift, eV": {"HSE06": 0.25, "r²SCAN": 0.26, "PBEsol": 0.27}, "parts_of_PBEsol's_shift_eV": {"initial_state": 0.5, "final_state": -0.23}, "change_eV": {"HSE06": 0.13, "r²SCAN": 0.12, "PBEsol": 0.11}, "parts_of_PBEsol's_change_eV": {"initial_state": 0.33, "final_state": -0.22}, "size_check_eV": 0.12}], "near_atoms_angstrom": {"Al209": [0.54, -1.1, -0.42], "Al234": [1.49, 1.09, 0.26], "O182": [-0.81, -1.41, -1.57], "O212": [1.22, -2.09, 0.88], "Al277": [-0.84, 1.75, 1.7], "O174": [-0.34, 0.27, 2.64], "O242": [2.06, -1.01, -1.44], "O241": [0.53, 2.53, 0.84], "Al210": [-2.37, -0.5, -1.67], "O184": [-2.34, 1.55, 0.87], "O247": [2.85, 0.06, 1.11], "O232": [-2.13, 1.26, -1.82], "O271": [2.31, 1.76, -1.2], "O252": [-0.91, -3.3, 0.28], "O239": [-3.39, -0.83, -0.25], "O226": [0.04, 0.45, -3.54], "Al253": [2.92, 0.36, -2.12], "O191": [-2.36, -0.98, -3.46]}, "PBEsol's initial-state changes of the near atoms' lines, with no hole, eV": {"Al209 2p": -0.27, "Al234 2p": -0.84, "O182 1s": 0.33, "O212 1s": 0.04, "Al277 2p": -0.19, "O174 1s": -0.09, "O242 1s": -0.16, "O241 1s": -0.23, "Al210 2p": 0.23, "O184 1s": -0.39, "O247 1s": -0.64, "O232 1s": -0.08, "O271 1s": -0.14, "O252 1s": -0.55, "O239 1s": -0.08, "O226 1s": -0.1, "Al253 2p": -0.19}}], "agreement_of_the_functionals_on_the_changes": {"margin": 0.1, "all methods": {"on_each_atom's_sign": {"agree": 8, "disagree": 0}, "on_each_pair's_order": {"agree": 26, "disagree": 0, "too_close_to_tell": 2}}, "r²SCAN against HSE06": {"on_each_atom's_sign": {"agree": 8, "disagree": 0}, "on_each_pair's_order": {"agree": 26, "disagree": 0, "too_close_to_tell": 2}, "mean_difference": -0.0125, "mean_absolute_difference_as_percent_of_the_mean_size": 1.3, "mean_absolute_difference_in_changes_between_atoms_as_percent_of_their_mean_size": 1.5}, "PBEsol against HSE06": {"on_each_atom's_sign": {"agree": 8, "disagree": 0}, "on_each_pair's_order": {"agree": 26, "disagree": 0, "too_close_to_tell": 2}, "mean_difference": -0.0462, "mean_absolute_difference_as_percent_of_the_mean_size": 8.6, "mean_absolute_difference_in_changes_between_atoms_as_percent_of_their_mean_size": 9.3}}, "median minutes for one hole on 32 CPUs, with each functional starting from the last one's orbitals": {"PBEsol": 3.0, "r²SCAN": 3.6, "HSE06": 18.8}, "run_times": ["single points of the ground state in VASP, in PBEsol, then r²SCAN, then HSE06, 3 runs (284 to 285 atoms): 1,320 to 2,197 s each on 32 vCPUs (AMD EPYC).", "single points with a core hole in VASP, in PBEsol, then r²SCAN, then HSE06, 18 runs (284 to 285 atoms): 1,297 to 2,685 s each on 32 vCPUs (AMD EPYC, Intel Xeon)."]}